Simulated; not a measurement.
{"formula": "Ir2B3", "space_group": "P6_3/mmc", "property": "optical response and colour of a metal", "method": {"name": "r²SCAN", "program": "dft", "known_error": "In our tests on 21 metals, its reflectance near 633 nm missed the measured one by 4 percentage points in the median, but by 19 to 28 in copper, TiN and AuAl₂, and in an earlier test by 38 in VN."}, "notes": ["The spectrum is that of independent particles, without local fields or spin–orbit coupling. The free electrons' damping isn't calculated, but taken as 0.1 eV. The transitions between bands are smeared by 0.1 eV, and their lifetimes, which would smooth peaks and dips, are left out.", "The lowest plasmon is taken as the first energy at which ε₁ rises through zero with an ε₂ under 2, or under 5 if that zero is sharp."], "structure": {"cell": {"a": 3.111, "c": 12.115}, "sites": [["Ir", "4f", "1/3", "2/3", 0.6389], ["B", "2c", "1/3", "2/3", 0.25], ["B", "4f", "1/3", "2/3", 0.0392]], "relaxed_in": "r²SCAN", "starting_structure": "a calculated one from the Alexandria database"}, "values": {"unscreened_plasma_energy_of_free_electrons_eV": 4.69, "least_unscreened_plasma_energy_over_polarisations_eV": 2.13, "polarisation_of_plasmon_and_onset": "across c", "lowest_plasmon_eV": null, "interband_onset_eV": null, "reflectance_percent": {"450 nm": 52, "550 nm": 54, "633 nm": 54, "650 nm": 54}, "permittivity_at_633_nm": {"ε1": -0.41, "ε2": 17}, "interband_ε2": {"0.5 eV": 32, "0.75 eV": 38, "1 eV": 44, "1.25 eV": 42, "1.5 eV": 26, "2 eV": 17, "3 eV": 11, "5 eV": 13}, "plasmonic_quality_−ε1/ε2_at_633_nm": 0.02, "colour_CIELAB": {"L*": 78, "a*": -1, "b*": 2, "C*": 3}, "sunlight_absorbed_by_an_opaque_piece_percent": 42, "daylight_through_a_10_nm_film_percent": 24, "width_of_hyperbolic_range_eV": 0.0, "absorption_of_a_small_sphere_in_water_um2_per_um3": {"400 to 700 nm": 14, "700 to 1350 nm": 4.2}, "mean_interband_ε2_from_800_to_2500_nm": 38}, "ground_state": {"method": "r²SCAN", "program": "dft", "energy_above_hull_meV_per_atom": 64, "magnetic_order": "none"}, "notes_on_the_results": {"notes": ["A reflectance is a flat surface's at normal incidence, and the colour is that of its mirror reflection in daylight. They and ε are means over polarisations. The film is free-standing, and the sunlight is AM1.5G. The sphere is far smaller than the wavelength, and a value for a range is a mean over photon energy.", "The crystal is so anisotropic that the film is calculated from the whole tensor of ε, and not from its mean. The film's value is the daylight that passes through flat grains which are much wider than the wavelength, averaged over all their orientations, for unpolarised light that falls face on. A single crystal 10 nm thick would pass 20 to 28%, depending on its orientation. A film whose grains are far smaller than its thickness would pass 25%, by Bruggeman's effective medium. We haven't tested either model of the grains against a measured film, and grains of a size between them can give a value outside both.", "The free electrons' plasma energy is 4.69 eV (5.5 across c and 2.1 along c). The plasmon is given for light polarised across c, where the crystal conducts best. That polarisation's ε₁ first rises through zero at 3.74 eV, but with an ε₂ of 7.7 that is too damped to count as a plasmon. That polarisation has no plasmon up to 24 eV.", "Up to 8 eV, the mean ε₂ of the transitions between bands has a local peak of 45 at 1.1 eV. For light polarised across c, the ε₂ of the transitions between bands is already over 1 at 0.3 eV, the lowest energy that is looked at, so no onset is given.", "At 633 nm, by axis, ε is −7.1 + 22i across c and 13 + 9.0i along c. Depending on the polarisation, it reflects 62% across c and 38% along c, a contrast of 24 points.", "The absorption of a small sphere of it in water has no strong, clear peak between 0.5 and 5 eV, but rises to 40 μm² per μm³ by 5 eV. The sphere's plasmon needs ε₁ near −3.5 and a small ε₂.", "From 0.33 eV to 3.74 eV, ε₁ is negative for one polarisation and positive for another, and that is the widest of several such stretches. But to count as hyperbolic it has to be larger in size than ε₂ in both, and no such range is 0.05 eV wide. Within that stretch it comes nearest at 1.60 eV, where ε is −16 + 27i across c and 7.0 + 11i along c."]}, "run_times": {"this_property": ["r²SCAN single point with independent-particle optics (10 atoms, 784 k-points, 55 empty bands): 14 min on 4 vCPUs (AMD EPYC)."]}}